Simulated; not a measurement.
{"formula": "Rb2O", "space_group": "Fm-3m", "property": "relaxed structure and ground state", "method": {"name": "BEEF-vdW", "program": "VASP 6.6.1", "in_general": "The crystal is relaxed with density functional theory in VASP, a plane-wave PAW code, using BEEF-vdW, a nonlocal van der Waals functional that was trained on molecules, solids and surfaces, with spin. DFT starts from a learned potential's guess (PET-MAD or PET-OMat) where that lies near the starting structure, and from the starting structure too where the guess goes far. A few collinear magnetic orders are tried wherever a moment survives, and the relaxation keeps the starting symmetry unless such an order lowers it. All this is at 0 K, for perfectly ordered crystals, without zero-point energy, spin–orbit coupling or a Hubbard U. VASP gives the energies, forces and stresses, and our own optimiser moves the atoms and the cell, with the stress corrected for the finite cutoff."}, "structure": {"cell": {"a": 6.96}, "sites": [["Rb", "8c", 0.25, 0.25, 0.25], ["O", "4a", 0, 0, 0]], "relaxed_in": "BEEF-vdW", "starting_structure": "a measured one from the Crystallography Open Database", "before_relaxation": {"space_group": "Fm-3m", "cell": {"a": 6.74}, "sites": [["Rb", "8c", 0.25, 0.25, 0.25], ["O", "4a", 0, 0, 0]]}}, "values": {"volume_Å3_per_atom": 28.09, "density_g_per_cm3": 3.68, "formation_energy_eV_per_atom": -0.953, "band_gap_eV": 1.25, "least_direct_gap_eV": 1.75, "magnetic_order": "none"}, "measured": ["Measured at an unlisted temperature: a = 6.740 Å (Wyckoff, Crystal Structures, volume 1, 1963; COD 9009067). The relaxed volume is 10.1% larger."], "notes_on_the_results": {"notes": ["Relaxed Rb₂O: space group Fm-3m, 3 atoms in the primitive cell, 28.09 Å³ per atom, 3.68 g/cm³", "Neighbours: Rb has 4 O at 3.01 Å [RbO₄ tetrahedron]. O has 8 Rb at 3.01 Å [ORb₈ cube]. The shortest Rb–Rb distance is 3.48 Å.", "Formation energy: −0.953 eV per atom, from bcc Rb (space group Im-3m) and O₂ molecules.", "Magnetism: no moments survive from a start with parallel spins.", "Band gap (BEEF-vdW): 1.25 eV, indirect, from X to Γ. The least direct gap is 1.75 eV, at Γ."]}, "run_times": {"this_calculation": ["VASP, BEEF-vdW single point, 2 runs (3 atoms): 16 s (4×4×4 k-mesh, spin-polarised, light settings) and 16 s (6×6×6 k-mesh) on 16 vCPUs (AMD EPYC).", "The learned potential PET-OMat, finite-difference Hessian to precondition DFT's relaxation (3 atoms): 9 s on 4 vCPUs (Intel Xeon).", "VASP, BEEF-vdW relaxation (3 atoms, 4×4×4 k-mesh, 3 steps): 51 s on 16 vCPUs (Intel Xeon).", "VASP, BEEF-vdW single point with band energies (3 atoms, 5×5×5 k-mesh, bands at 64 k-points): 30 s on 16 vCPUs (AMD EPYC).", "Together these used 31 vCPU-minutes."]}}